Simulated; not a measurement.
{"formula": "ReI3", "space_group": "P2_1/m", "property": "point defect", "of": {"defect": "interstitial H"}, "method": {"name": "HSE06 supercell at one k-point, with the atoms held where r²SCAN+rVV10 left them after a search in PBEsol, and corrected for its size", "program": "VASP 6.6.1, with our DFT code for the band gap and the permittivities, and pydefect 0.10.1 for the correction"}, "notes": ["Charges from +1 to −1 were calculated, in a supercell of 48 atoms whose images lie 10.5 Å apart. There, at one mean-value k-point, away from Γ, VASP relaxed 14 defect structures with PBEsol, and then, with r²SCAN+rVV10, the best at each charge that the defect held. A relaxation stops, often at its first step in the second functional, once it is predicted to gain under 4 meV more in the first or 8 meV in the second, and that gain is counted. One that runs out of steps may have up to 50 meV left. The size correction (after Kumagai and Oba) uses a static permittivity of 6.1 to 7.9 by axis.", "Only its likeliest places were calculated, so a lower one may have been missed. Only the nearest neighbours are listed, so longer bonds may be left out."], "caution": "The crystal's structure or ground state is in some doubt; see the notes after the results.", "values": {"host_band_gap_eV": 1.33, "stable_charges": [1, 0, -1], "transition_levels": [{"charges": "+1/0", "above_valence_band_eV": 0.46, "below_conduction_band_eV": 0.87}, {"charges": "0/-1", "above_valence_band_eV": 1.1, "below_conduction_band_eV": 0.23}]}, "structure": {"cell": {"a": 8.826, "b": 11.366, "c": 9.31, "beta": 109.68}, "sites": [["Re", "2e", 0.1743, 0.25, 0.364], ["Re", "4f", 0.1697, 0.1411, 0.1385], ["I", "2e", 0.1546, 0.25, 0.8694], ["I", "2e", 0.4613, 0.25, 0.5634], ["I", "2e", 0.8909, 0.25, 0.3932], ["I", "4f", 0.1535, 0.5907, 0.9832], ["I", "4f", 0.1719, 0.0082, 0.3868], ["I", "4f", 0.4758, 0.0899, 0.1947]], "relaxed_in": "r²SCAN+rVV10", "starting_structure": "a calculated one from the Materials Project"}, "ground_state": {"method": "r²SCAN+rVV10", "program": "our DFT code", "energy_above_hull_meV_per_atom": 0, "magnetic_order": "none"}, "notes_on_the_results": {"notes": ["VASP then ran HSE06 on three of the defect's structures and on the perfect cell, with the atoms held. Those are the states that were stable in r²SCAN or might become so, and the hybrid hasn't tested any other charge. The valence-band top is the perfect cell's highest level, moved by r²SCAN's step from its k-point to the true top, and the gap of 1.3 eV is HSE06's by our DFT code. These values leave out spin–orbit coupling, which narrows the ground state's gap by 0.05 eV.", "As the Fermi level rises through the gap, the defect's charge goes from +1 to 0, then −1. (+1/0) lies 0.46 eV above the valence-band top and 0.87 eV below the conduction-band bottom. (0/−1) lies 1.10 eV above the valence-band top and 0.23 eV below the conduction-band bottom.", "Counting from the valence-band top, the study from r²SCAN+rVV10's energies, in the same gap, has (+1/0) at 0.67 eV; (0/−1) at 0.94 eV.", "At a charge of +1, it has 2 Re at 1.77 to 1.87 Å. At a charge of 0, with one unpaired electron and 83% of the atoms' spin on three Re, it has 2 Re at 1.75 to 1.85 Å. At a charge of −1, it has 1 Re at 1.70 Å.", "The remaining notes are on the crystal's structure and ground state.", "At its size, the gap in r²SCAN+rVV10 is typically 20 to 40% too narrow, by our tests, and can be under half the real one."], "on_the_method": {"known_error": "This sort of defect wasn't checked systematically, but donors' levels deeper than 0.1 eV were 0.3 eV from measured ones on average, and anion vacancies' 0.5 eV."}}, "run_times": {"this_property": ["Our DFT code, r²SCAN single point (24 atoms, 12 k-points): 35 s on 4 vCPUs (AMD EPYC).", "Our DFT code, r²SCAN single point (24 atoms, 48 k-points): 25 s on 16 vCPUs (AMD EPYC).", "Our DFT code, r²SCAN single point with band energies, 3 runs (24 atoms): from 20 s (24 k-points, bands at 4 k-points) to 80 s (36 k-points, bands at 71 k-points) on 16 vCPUs (AMD EPYC), summing to 2.1 min.", "Our DFT code, HSE06 single point with band energies (24 atoms, 8 k-points, bands at 3 k-points): 5.8 min on 32 vCPUs (AMD EPYC).", "Our DFT code, HSE06 single point (24 atoms, 8 k-points): 5.7 min on 32 vCPUs (AMD EPYC).", "Our DFT code, r²SCAN DFPT Γ-point phonons, permittivity and Born charges with their ground state (24 atoms, 36 k-points, further k-points of its own for the field's response): 5.8 min on 16 vCPUs (AMD EPYC).", "pydefect, finite-size charge corrections, 16 runs: 2 to 3 s each on 4 vCPUs, summing to 37 s.", "Its runs, timed or not, include those on the perfect crystal, and the semilocal search for the defect's structures."]}}